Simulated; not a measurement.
{"formula": "Pt4Cu3Ga2", "space_group": "C2/m", "property": "electric field gradients and quadrupole couplings", "method": {"name": "r²SCAN", "program": "dft", "known_error": "These runs use's own PAW data, which differ from the ground state's."}, "notes": ["The gradients are for atoms at rest. Vzz is the tensor's principal value of largest size. A coupling is the size of eQVzz/h, for the isotope's tabulated quadrupole moment Q (Stone, IAEA, INDC(NDS)-0833, 2021). A site's number counts its element's sites in the structure's order.", "Spin–orbit coupling is left out, which can move the gradients at and beside Pt. In our tests it moved some heavy elements' by next to nothing, and Bi's in Bi₂Se₃ by over half."], "caution": "Some of these results are doubtful; see the notes after them.", "values": {"sites": {"Pt1": {"Vzz_1e21_V_per_m2": -16.0, "asymmetry": 0.59, "Vzz_axis": "at 78° to its shortest bond (to Ga)"}, "Pt2": {"Vzz_1e21_V_per_m2": 12.6, "asymmetry": 0.05, "Vzz_axis": "at 51° to its shortest bond (to Ga)"}, "Cu1": {"Vzz_1e21_V_per_m2": -1.32, "asymmetry": 0.22, "isotope": "63Cu", "quadrupole_coupling_size_MHz": 7.0, "highest_NQR_line_MHz": 3.53}, "Cu2": {"Vzz_1e21_V_per_m2": 2.86, "asymmetry": 0.06, "isotope": "63Cu", "quadrupole_coupling_size_MHz": 15.2, "highest_NQR_line_MHz": 7.61}, "Ga": {"Vzz_1e21_V_per_m2": 3.94, "asymmetry": 0.15, "isotope": "69Ga", "quadrupole_coupling_size_MHz": 16.3, "highest_NQR_line_MHz": 8.17}}}, "structure": {"cell": {"a": 7.724, "b": 4.022, "c": 8.023, "beta": 97.04}, "sites": [["Pt", "4i", 0.0035, 0, 0.327], ["Pt", "4i", 0.3298, 0, 0.1121], ["Cu", "2a", 0, 0, 0], ["Cu", "4i", 0.3388, 0, 0.4634], ["Ga", "4i", 0.3321, 0, 0.778]], "relaxed_in": "r²SCAN", "starting_structure": "a calculated one from the Alexandria database"}, "ground_state": {"method": "r²SCAN", "program": "dft", "energy_above_hull_meV_per_atom": 47, "magnetic_order": "none"}, "notes_on_the_results": {"notes": ["By Löwdin's projections in the DFT code, Pt1's d orbitals hold 9.13 electrons, and dxy + dx²−y² − (dxz + dyz)/2 − dz² is −0.02, with z along the axis of Vzz; Pt2's d orbitals hold 9.12 electrons, and dxy + dx²−y² − (dxz + dyz)/2 − dz² is −0.03, with z along the axis of Vzz. These counts move charge from anions to cations, so they compare only between sites with like neighbours, and to about 0.03 electron. A positive imbalance makes Vzz more positive, but uneven p orbitals, which aren't counted, often outweigh it.", "The gradient at Pt1 and Pt2 is what is left of large parts that cancel.", "At Cu1, Cu2 and Ga, a coarser mesh of k-points may change the gradient by up to a quarter, or by 0.04 × 10²¹ V/m² where it is small.", "We haven't compared a gradient at Pt1 and Pt2 with measurement, so the known error doesn't cover it."]}, "run_times": {"this_property": ["r²SCAN single point with electric field gradients (9 atoms, 3,200 k-points): 76 s on 16 vCPUs (Intel Xeon).", "r²SCAN single point with electric field gradients on a coarser k-mesh as a check (9 atoms, 1,536 k-points): 2.5 min on 4 vCPUs (Intel Xeon).", "r²SCAN single point (9 atoms, 720 k-points): 17 s on 16 vCPUs (AMD EPYC).", "Together these used 35 vCPU-minutes."]}}